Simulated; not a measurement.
{"material": "amorphous Ta₇₈Ti₁₇Si₅ oxide", "nominal_atomic_percent": {"O": 70.5, "Si": 1.47, "Ta": 23.01, "Ti": 5.01}, "how_its_cells_were_made": "The learned potential PET-MAD-S 1.6 cooled 6 melts of about 100 atoms (starting temperature 4000 to 4400 K) at 89 to 97 K/ps, with its pressure corrected to DFT's, to 45% of their starting temperature, and then to 300 K in a few ps. VASP, in r²SCAN+rVV10 without spin, then relaxed each glass's atoms and volume at 0 K. Springs kept the hot anions from pairing. So fast a quench leaves more disorder than a real glass has, and the composition may really crystallise or unmix.", "cells": 6, "density": {"method": "The volume that VASP's r²SCAN+rVV10 gave after the learned potential's quench.", "known_error": "It was 4% from the measured density (root mean square) in 45 oxide glasses and dense films.", "g_per_cm3": 6.76}, "thermal_conductivity": {"method": "Calculated by the harmonic theory of Allen and Feldman, in r²SCAN+rVV10 without spin, by our plane-wave PAW DFT code. That relaxed each cell's atoms again at its volume, to 0.003 eV/Å, and found its force constants by perturbation theory, at 500 eV and Γ. They were interpolated to 4×4×4 wavevectors, with the long-ranged forces of the Born charges. A mode's diffusivity sums its couplings to the others by the heat flux, and we gave that sum's delta function a Gaussian's standard deviation of 1.1 to 1.2 meV, which is four spacings of the lower half of the modes. The modes have Bose–Einstein statistics, and the structure is frozen at every temperature. Anharmonicity, the long free paths of sound waves, any electrons' heat and a film's interfaces are left out.", "known_error": "It usually reads low, and it failed its check on films. For about 55 bulk oxide glasses at room temperature, it gave a median 0.8 of the measured value, and 0.65 to 1.1 for eight in ten. About a quarter of those were measured as diffusivities, which we multiplied by our own heat capacities. For 19 oxide and nitride films the median was 0.8 too, but that range was 0.5 to 1.6, and it predicted the changes between one laboratory's films no better than assuming none. In–Zn and In–Ga–Zn oxides read 0.45 to 0.75, and no oxide of Hf or Zr could be checked. Other temperatures are nearly unchecked, and the cold values can be much lower still, as Si₃N₄'s was at 100 K.", "numerical_tests": "In tests on three to fourteen oxide cells each, other k-points, a higher cutoff or HSE06 moved the value at 300 K by under 2%. Twice the atoms moved Al₂O₃'s by 2%, and SiO₂'s by −1 ± 8%. VASP's force constants, with our own sum, agreed within 3% in two cells.", "cautions": ["Some of these results are doubtful; see the notes after them."], "at_300_k_w_per_m_k": 0.698, "its_standard_error_over_the_cells": 0.01, "by_cell_at_300_k_w_per_m_k": {"1": 0.675, "2": 0.665, "3": 0.717, "4": 0.747, "5": 0.699, "6": 0.686}, "thermal_diffusivity_at_300_k_mm2_per_s": 0.316, "by_temperature_w_per_m_k": {"100 K": 0.365, "150 K": 0.491, "200 K": 0.581, "250 K": 0.648, "300 K": 0.698, "400 K": 0.765, "500 K": 0.805, "600 K": 0.83}, "notes_on_the_results": {"cautions": ["In cell 4, some interpolated modes away from Γ are imaginary, and are left out."]}}, "minimum_thermal_conductivity": {"method": "Cahill and Pohl's formula, for comparison, with the speeds of sound from Voigt's averages of VASP's r²SCAN+rVV10 elastic constants. For those a learned potential proposed how the ions follow a strain.", "known_error": "For about 75 oxides and nitrides, the value at 300 K was a median 1.0 times the measured one, and 0.7 to 1.6 for eight in ten. Such cells' Young's moduli average about a fifth under the measured ones, so the speeds are probably a tenth low.", "longitudinal_and_transverse_speeds_km_per_s": [4.24, 2.32], "at_300_k_w_per_m_k": 0.8, "at_high_temperature_w_per_m_k": 0.86}, "thermodynamics": {"method": "Our harmonic sums over the same r²SCAN+rVV10 modes of our DFT code, at constant volume.", "known_error": "They weren't checked against measurements. They leave out anharmonicity, expansion, the glass transition and the configurational entropy.", "heat_capacity_j_per_g_k": {"100 K": 0.139, "150 K": 0.206, "200 K": 0.257, "250 K": 0.297, "300 K": 0.327, "400 K": 0.367, "500 K": 0.391, "600 K": 0.406}, "vibrational_entropy_at_300_k_j_per_k_and_mole_of_atoms": 19.8, "zero_point_energy_mev_per_atom": 73.4}, "vibrations": {"method": "Our sums over the same harmonic r²SCAN+rVV10 modes and Allen–Feldman diffusivities of our DFT code, with the cells pooled. A participation ratio is 1 where all atoms share a mode's energy equally.", "known_error": "They weren't checked against measurements. In four cells of various glasses, VASP's wavenumbers agreed within about 5 cm⁻¹ (root mean square). So small a cell describes the lowest band poorly, and overstates a localised mode's participation ratio.", "columns": ["per cent of the modes", "their mean diffusivity in mm²/s", "per cent of the conductivity at 300 K", "their mean participation ratio at Γ", "per cent of the infrared intensity at Γ, by the Born charges of every cell"], "by_wavenumber_per_cm": {"0 to 100": [10.5, 0.526, 23.8, 0.25, 0.6], "100 to 200": [17.0, 0.345, 24.3, 0.36, 4.3], "200 to 300": [16.5, 0.308, 19.5, 0.41, 11.8], "300 to 400": [14.0, 0.28, 13.5, 0.37, 11.9], "400 to 500": [11.5, 0.191, 6.6, 0.26, 11.2], "500 to 600": [7.9, 0.168, 3.3, 0.17, 18.8], "600 to 700": [9.0, 0.229, 4.2, 0.2, 24.2], "700 to 800": [3.9, 0.251, 1.6, 0.18, 7.6], "800 to 900": [3.9, 0.394, 2.0, 0.22, 5.4], "900 to 1000": [4.6, 0.248, 1.1, 0.16, 3.0], "1000 to 1100": [1.3, 0.082, 0.1, 0.07, 1.1]}}, "dielectric_response": {"method": "Perturbation theory in r²SCAN+rVV10 by our DFT code, on a shifted 2×2×2 mesh, with the ions' part from the harmonic modes at Γ. One soft mode can dominate that part in a cell, so these are medians over every cell.", "known_error": "These weren't themselves checked against measurements. In 356 oxide cells both constants were a median 2% above those of a method in VASP, whose static constant erred by about 25% against measured oxides. That one was 1.6 to 1.8 times too high for five of nine films with much La or Zr, and only 0.4 to 0.6 of the four highest measured constants, those of Nb₂O₅, SrTa₂O₆, LaLuO₃ and a bismuth borate.", "electronic_dielectric_constant": 4.27, "static_dielectric_constant": 19.5, "mean_born_charges_e": {"O": -2.49, "Si": 4.06, "Ta": 6.25, "Ti": 5.14}}, "run_times": ["r²SCAN+rVV10 relaxation, perturbation theory with a field and Allen–Feldman sums in our DFT code, 6 runs (98 to 102 atoms): 497 to 779 s each on 16 vCPUs (AMD EPYC)."]}